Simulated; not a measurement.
{"formula": "Sr3Pd3Si", "space_group": "C2/m", "property": "electric field gradients and quadrupole couplings", "method": {"name": "r²SCAN", "program": "our DFT code", "known_error": "In our tests on 74 crystals, 83 quadrupole couplings of various elements lay typically 10% from the measured ones, and within 25% four times in five, though small ones can be far off."}, "notes": ["The gradients are for atoms at rest. Vzz is the tensor's principal value of largest size. A coupling is the size of eQVzz/h, for the isotope's tabulated quadrupole moment Q (Stone, IAEA, INDC(NDS)-0833, 2021). A site's number counts its element's sites in the structure's order."], "caution": "Some of these results are doubtful; see the notes after them.", "structure": {"cell": {"a": 11.49, "b": 4.367, "c": 15.327, "beta": 110.15}, "sites": [["Sr", "4i", 0.0184, 0, 0.3848], ["Sr", "4i", 0.1015, 0, 0.9241], ["Sr", "4i", 0.2425, 0, 0.2269], ["Pd", "4i", 0.2995, 0, 0.4611], ["Pd", "4i", 0.3938, 0, 0.9223], ["Pd", "4i", 0.4362, 0, 0.7534], ["Si", "4i", 0.2614, 0, 0.6078]], "relaxed_in": "r²SCAN", "starting_structure": "a calculated one from the Alexandria database"}, "values": {"sites": {"Sr1": {"Vzz_1e21_V_per_m2": 5.24, "asymmetry": 0.45, "isotope": "87Sr", "quadrupole_coupling_size_MHz": 38.6, "highest_NQR_line_MHz": 6.34}, "Sr2": {"Vzz_1e21_V_per_m2": -2.17, "asymmetry": 0.69, "isotope": "87Sr", "quadrupole_coupling_size_MHz": 16.0, "highest_NQR_line_MHz": 2.57}, "Sr3": {"Vzz_1e21_V_per_m2": 4.12, "asymmetry": 0.07, "isotope": "87Sr", "quadrupole_coupling_size_MHz": 30.4, "highest_NQR_line_MHz": 5.06}, "Pd1": {"Vzz_1e21_V_per_m2": 10.1, "asymmetry": 0.89, "Vzz_axis": "at 67° to its shortest bond (to Si)", "isotope": "105Pd", "quadrupole_coupling_size_MHz": 161, "highest_NQR_line_MHz": 43.3}, "Pd2": {"Vzz_1e21_V_per_m2": 7.16, "asymmetry": 0.53, "Vzz_axis": "along b", "isotope": "105Pd", "quadrupole_coupling_size_MHz": 114, "highest_NQR_line_MHz": 32.6}, "Pd3": {"Vzz_1e21_V_per_m2": 7.89, "asymmetry": 0.86, "Vzz_axis": "along b", "isotope": "105Pd", "quadrupole_coupling_size_MHz": 126, "highest_NQR_line_MHz": 34.1}, "Si": {"Vzz_1e21_V_per_m2": 1.92, "asymmetry": 0.81}}}, "ground_state": {"method": "r²SCAN", "program": "our DFT code", "energy_above_hull_meV_per_atom": 36, "magnetic_order": "none"}, "notes_on_the_results": {"notes": ["By Löwdin's projections, Pd1's d orbitals hold 9.29 electrons, and dxy + dx²−y² − (dxz + dyz)/2 − dz² is −0.16, with z along the axis of Vzz; Pd2's d orbitals hold 9.47 electrons, and dxy + dx²−y² − (dxz + dyz)/2 − dz² is −0.02, with z along the axis of Vzz; Pd3's d orbitals hold 9.42 electrons, and dxy + dx²−y² − (dxz + dyz)/2 − dz² is −0.07, with z along the axis of Vzz. These counts move charge from anions to cations, so they compare only between sites with like neighbours, and to about 0.03 electron. A positive imbalance makes Vzz more positive, but uneven p orbitals, which aren't counted, often outweigh it.", "The gradient at Pd1, Pd2 and Pd3 is what is left of large parts that cancel. In our repeats of gradients over 0.3 × 10²¹ V/m² that passed our other checks, our DFT code's and VASP's sizes differed by over a quarter at 3 of 36 sites of Pd and 12 of 55 of Pt.", "At Sr1, Sr2, Sr3 and Si, a coarser mesh of k-points may change the gradient by up to a quarter, or by 0.04 × 10²¹ V/m² where it is small.", "Where the asymmetry is near 1, Vzz's sign and axis say little."]}, "run_times": {"this_property": ["Our DFT code, r²SCAN single point with electric field gradients, 2 runs (14 atoms): 19 s (288 k-points) and 30 s (576 k-points) on 16 vCPUs (AMD EPYC).", "Our DFT code, r²SCAN single point (14 atoms, 288 k-points): 25 s on 16 vCPUs (AMD EPYC).", "Together these used 20 vCPU-minutes."]}}